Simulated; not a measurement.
{"formula": "LaFe2AsN", "space_group": "Cmcm", "property": "phonon-limited electrical resistivity", "method": {"name": "An attempt at harmonic phonons and their coupling to each spin's electrons by linear response in PBEsol, without spin–orbit coupling, and then at the Boltzmann equation with the spins held as they came out, whose result our own script scales to the converged plasma energies", "program": "dft"}, "notes": ["Magnons and disorder of the spins are left out. They add to the resistivity and mix the two spins' currents, the more so the nearer the ordering temperature is, which isn't calculated here.", "These numbers are for spins that are held in order, which can itself make directions differ. If the real crystal orders only below 300 K, or not at all, then at 300 K its current isn't polarised, and any disordered moments may scatter more than the phonons do.", "It's in PBEsol since we don't run r²SCAN's linear response on magnets.", "The remaining notes are on the crystal's structure and ground state.", "r²SCAN can give a metal moments that are too large, or that the real one lacks, and can choose the wrong order."], "caution": "Some of these results are doubtful; see the notes after them.", "structure": {"cell": {"a": 3.733, "b": 11.124, "c": 7.448}, "sites": [["La", "4c", 0, 0.4615, 0.25], ["Fe", "8f", 0, 0.1702, 0.0452], ["As", "4c", 0, 0.7333, 0.25], ["N", "4a", 0, 0, 0]], "relaxed_in": "r²SCAN", "starting_structure": "a calculated one from the Materials Project"}, "values": {"resistivity_300K_microohm_cm": null}, "ground_state": {"method": "r²SCAN", "program": "dft", "energy_above_hull_meV_per_atom": 3, "magnetic_order": "antiferromagnetic"}, "notes_on_the_results": {"notes": ["No value is given. PBEsol loses or turns 52% of its moments, so the response would be of another state than the ground state's. Either state may be the real one.", "The run's numbers follow all the same. They may be far off.", "The DFT code relaxed the crystal again in PBEsol, starting from the ground state's magnetic order, where its volume is 8.4% smaller, its cell's proportions change by 10% and its atoms move by up to 0.12 Å. The moments within its atoms' spheres are 52% below the ground state's. Linear response gave its harmonic phonons and their coupling to each spin's electrons, on a mesh that stands for a supercell 11 Å wide.", "With the spins held as they came out, the Boltzmann equation gives a perfect crystal 78.0 μΩ cm from phonons at 300 K, as the inverse of its mean conductivity. It is 50.3 along a, 94.6 along b and 124 along c. The mean free path, weighted by the current, is 3.74 nm.", "Carriers, in PBEsol: those of each spin have a plasma energy of 1.46 eV and 0.27 states per eV per atom, with λ = 0.30 and λ_tr = 0.30. λ_tr counts each collision by how much it turns the current.", "The two spins conduct alike along every direction, so the current isn't polarised.", "By Drude's formula, the resistivity is scaled from the plasma energies on the Fermi surface's mesh to the converged ones. On half as many points along each axis of that mesh, it differs by up to 11%. For any spin that carries much of the current, the full mesh's density of states is within 3% of the converged one. The phonons' own mesh wasn't refined. At q = (0, 0, 0.5), q = (0, 0.5, 0), q = (0.5, 0, 0), q = (0.5, 0, 0.5), q = (0.5, 0.5, 0) and q = (0.5, 0.5, 0.5) in the reciprocal axes of the cell that is given, where a distortion would double the magnetic cell, the phonons are merely interpolated, so an instability there could be missed."], "on_the_method": {"known_error": "It leaves out magnons and disorder of the spins, and in our tests it gave 0.24 to 0.79 times the measured resistivities of seven magnets that are ordered at 300 K, and Fe's current a polarisation of 21%, against 77% measured in a film (arXiv:2412.20531). Those runs had passed the checks that this one failed."}}, "run_times": {"this_property": ["PBEsol single point (20 atoms, 36 k-points, spin-polarised): 15 s on 4 vCPUs (AMD EPYC).", "PBEsol single point (20 atoms, 336 k-points, spin-polarised): 19 s on 16 vCPUs (AMD EPYC).", "PBEsol relaxation, 2 runs (20 atoms, spin-polarised): 18 s (144 k-points, 3 steps) and 26 s (120 k-points, 8 steps) on 16 vCPUs (AMD EPYC).", "PBEsol DFPT electron–phonon coupling with its ground state and Boltzmann resistivity (20 atoms, 162 k-points, 6-point q-mesh, 3,072-point fine k- and q-mesh, spin-polarised): 1.9 h on 60 vCPUs (Intel Xeon).", "Together these used 114 vCPU-hours."]}}